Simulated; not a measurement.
{"formula": "SrSn(SO4)2", "space_group": "P-3", "property": "Bader charges", "method": {"name": "r²SCAN, with Bader's analysis of the density", "program": "our DFT code", "known_error": "In our tests on over 100 crystals, our DFT code's and VASP's mean charges of an element differed by 0.01 e in the median, and by about 0.3 e at most, in perchlorates, where our DFT code's match a calculation with all the electrons."}, "notes": ["A Bader charge is not an oxidation state: in a salt it's usually smaller, and in an alloy it also counts how the atoms share the space.", "Our own script averages the atoms' charges, and gives any maximum of the density on a bond between two like atoms of a non-metal or metalloid to those atoms.", "The values leave out spin–orbit coupling.", "The remaining notes are on the crystal's structure and ground state.", "The gap in r²SCAN is typically 20 to 30% too narrow, by our tests."], "structure": {"cell": {"a": 5.243, "c": 7.817}, "sites": [["Sr", "1a", 0, 0, 0], ["Sn", "1b", 0, 0, 0.5], ["S", "2d", "1/3", "2/3", 0.2033], ["O", "2d", "1/3", "2/3", 0.0151], ["O", "6g", 0.1398, 0.3615, 0.2661]], "relaxed_in": "r²SCAN", "starting_structure": "a calculated one from the Alexandria database"}, "values": {"mean_charges_e": {"Sr": 1.73, "Sn": 1.64, "S": 4.07, "O": -1.44}, "mean_basin_volumes_Å3": {"Sr": 17.1, "Sn": 22.8, "S": 3.5, "O": 16.3}}, "ground_state": {"method": "r²SCAN", "program": "our DFT code", "energy_above_hull_meV_per_atom": 105, "magnetic_order": "none"}, "notes_on_the_results": {"notes": ["The basins leave out 5% of the cell, where the density is under 0.001 electrons per bohr³."]}, "run_times": {"this_property": ["Our DFT code, r²SCAN single point with Bader charges (12 atoms, 192 k-points): 22 s on 4 vCPUs (AMD EPYC)."]}}